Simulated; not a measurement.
{"material": "amorphous SiO₂/largely crystalline HfO₂ with an oxide layer of 75% Sc and 25% La", "family": "dipole layers between amorphous silica and largely crystalline hafnia", "design": {"dopant": "La", "codopant": "Sc", "share": 75}, "added_cations_1e14_per_cm2": {"La": 1.81, "Sc": 5.44}, "method": "Learned potentials made this structure. NEP89 quenched the two films, and PET-MAD relaxed them, and then, with every mass set to 25 u, melted the middle of the stack at 5000 K, held it at 3200 K for 4.5 ps, cooled it to 1400 K in 9 ps and then to 100 K, and relaxed it. r²SCAN at 500 eV (PAW, Γ point, dipole correction) then relaxed it for up to 12 steps, towards 0.12 eV/Å. Atoms tagged 0 stayed where the potentials put them, and those tagged 2 moved as one body. The undoped stacks' and crystalline oxides' values were calculated beforehand in the DFT code, with the same PAW files. A threshold shift is the vacuum step of a blank, which is the same stack with a layer of HfO₂, less this stack's.", "check_against_measurements": "This method missed its check: for six elements, differences between mean shifts were 0.32 V off, where 0.25 was allowed and predicting no change gives 0.44. That supports a large change's direction, and not its size. The other quantities are unchecked. Measured with Sc alone, in other stacks: −0.05 V for a whole film of its oxide, with fixed charge taken out (Adachi et al., ECS Transactions 11(4), 157, 2007).", "limits": "There is no silicon channel, gate metal or fixed charge, and the layer was put at the interface by hand. The potentials have no explicit long-range electrostatics. PET-MAD's energies favour large dipoles more than r²SCAN's do, so it probably exaggerates differences between layers. The slab's free faces can set its gap. The melt's height is fixed by an assumed volume for each oxide, which the added thickness mostly repeats.", "note": "This is one small glass. Its step scatters from glass to glass by 0.6 to 1.2 V, depending on the layer, so only the mean of many is a prediction. A state's shares are as the DFT code divides it among the atoms, and another division would give other shares.", "zero_of_the_shifts": "The blank only adds HfO₂ to HfO₂, which should shift nothing, yet its vacuum step lies 0.26 ± 0.05 V from that of the stack with no layer, for an unknown cause. So the zero of these shifts is unsure by about that much, and those from the blank were mostly more negative than the measured ones.", "threshold_shift_of_all_cells_V": {"mean": -0.344, "standard_error": 0.061, "cells": 128, "mean_from_the_stack_with_no_layer": -0.079}, "r2SCAN": {"vacuum_step_hafnia_less_silica_eV": 0.073, "slab_gap_eV": 3.704, "highest_filled_state_shares": {"Si": 0.0, "O": 0.96, "Hf": 0.04, "Sc": 0.0, "La": 0.0}, "lowest_empty_state_shares": {"Si": 0.01, "O": 0.3, "Hf": 0.19, "Sc": 0.41, "La": 0.09}, "threshold_shift_V": -0.694, "largest_force_left_eV_per_angstrom": 0.064, "dopants": {"La": {"effective_coordination_number": 5.7, "oxygen_bond_angstrom": 2.44, "share_of_its_oxygens_on_Si": 0.6, "share_of_its_oxygens_on_Hf": 0.4}, "Sc": {"effective_coordination_number": 4.8, "oxygen_bond_angstrom": 2.08, "share_of_its_oxygens_on_Si": 0.5, "share_of_its_oxygens_on_Hf": 0.65}}, "Si_O_Si_bridges": 41, "oxygens_on_one_Si": 14, "O_O_bonds": 0}, "structure_from_the_learned_potentials": {"cell_angstrom": [10.5, 10.5, 29.0], "elements": "Si O O Si Si O O O O Si O O O Si O Si O Si O O O O Si O Si Si Si Si O O Si O O O Si Si Si Si O O O O Si O O O Si O O O O O O O O Si O O O O O O O O O Si O Si O Si O Si O O O Hf O O Hf O Hf Hf Hf O O Hf Hf O Hf O O O Hf O Hf O O O O O Hf Hf O O Hf O Hf O O O O O O Hf Hf O O Hf O O O O O Hf O Hf O O O Hf O Hf O O O Hf Hf O O Hf O O O O O O O O Sc Sc O Sc O Sc O Sc O O Sc O O O La La", "tags": "01111010111010101101110001110011001101001000010100111111110111100010000121221121212121122221121111212221221111211112212212112222221221121211212111111111111111111111", "positions_angstrom": [[6.169, 8.598, 8.53], [9.342, 9.426, 11.829], [9.701, 3.079, 9.919], [8.736, 0.312, 11.402], [6.788, 7.086, 16.816], [3.147, 6.063, 6.771], [4.543, 3.517, 11.629], [7.966, 6.501, 6.028], [5.699, 7.864, 9.951], [7.784, 3.664, 13.679], [1.001, 1.431, 16.839], [3.481, 0.656, 8.191], [4.048, 5.249, 13.695], [1.668, 5.991, 7.461], [8.218, 9.648, 14.414], [1.436, 3.488, 6.162], [2.262, 5.176, 15.8], [5.477, 0.511, 11.606], [7.749, 8.847, 8.721], [2.468, 2.047, 12.136], [2.91, 2.772, 9.524], [2.199, 8.558, 10.814], [9.06, 3.06, 6.508], [9.16, 4.525, 7.152], [2.323, 1.757, 8.378], [9.426, 3.062, 11.52], [5.151, 4.599, 12.636], [1.158, 7.571, 10.092], [2.502, 4.258, 5.149], [5.231, 5.897, 5.371], [8.837, 7.869, 9.413], [5.554, 6.458, 15.927], [0.892, 1.212, 8.9], [1.892, 6.64, 8.941], [6.452, 7.139, 11.214], [1.063, 5.216, 11.969], [6.396, 6.218, 6.515], [3.279, 8.842, 12.013], [6.425, 4.864, 7.452], [9.197, 1.808, 7.541], [8.603, 4.932, 14.189], [5.918, 7.503, 7.37], [6.14, 3.351, 6.875], [2.119, 2.193, 6.826], [5.834, 2.175, 7.945], [2.315, 4.605, 11.217], [3.899, 4.96, 5.798], [6.623, 7.833, 12.681], [10.445, 3.09, 5.567], [4.702, 3.563, 6.126], [3.918, 7.466, 12.491], [5.292, 1.249, 10.186], [3.038, 7.349, 15.013], [9.569, 1.547, 12.117], [6.137, 3.93, 13.808], [3.036, 3.136, 11.111], [5.916, 5.653, 11.659], [8.924, 0.638, 9.819], [7.493, 2.953, 5.992], [1.382, 5.78, 13.469], [7.959, 3.509, 12.044], [10.351, 8.434, 9.657], [5.088, 1.122, 13.068], [9.209, 6.753, 8.359], [0.376, 6.528, 6.54], [5.028, 0.92, 8.609], [8.066, 7.129, 10.706], [9.854, 1.72, 9.023], [5.696, 10.062, 8.109], [9.309, 6.097, 6.91], [1.32, 4.409, 7.522], [2.705, 5.866, 14.391], [7.437, 10.256, 22.033], [0.484, 4.169, 17.734], [2.184, 2.52, 23.799], [5.688, 3.892, 22.324], [8.076, 2.253, 14.483], [9.492, 6.573, 19.855], [3.939, 6.475, 23.427], [4.086, 4.148, 17.319], [2.187, 3.89, 22.326], [2.165, 0.298, 18.158], [9.186, 9.142, 22.326], [5.644, 3.744, 20.152], [5.69, 5.33, 23.85], [7.394, 3.118, 19.395], [0.422, 8.188, 19.342], [7.436, 7.73, 21.842], [0.439, 6.477, 23.427], [0.434, 7.729, 21.842], [9.187, 7.771, 23.8], [2.225, 8.872, 20.09], [10.046, 1.473, 15.338], [5.689, 0.08, 23.849], [0.32, 4.96, 19.544], [0.385, 3.26, 15.208], [0.471, 0.183, 19.247], [0.75, 0.18, 14.535], [2.184, 7.77, 23.802], [3.934, 6.033, 19.137], [2.186, 9.141, 22.328], [7.439, 6.476, 23.426], [3.932, 7.729, 21.843], [5.887, 8.579, 20.116], [0.437, 1.227, 23.424], [0.437, 10.254, 22.036], [9.106, 0.085, 18.733], [6.935, 6.476, 18.306], [2.862, 2.284, 18.396], [1.251, 9.024, 17.348], [0.433, 2.478, 21.84], [3.425, 2.526, 15.23], [5.337, 9.382, 14.814], [4.99, 9.892, 16.868], [7.764, 7.625, 19.743], [9.187, 0.08, 23.85], [3.931, 2.478, 21.84], [3.828, 3.951, 19.359], [0.439, 5.006, 22.037], [2.188, 0.079, 23.85], [9.03, 0.399, 16.738], [5.684, 2.522, 23.795], [0.001, 7.909, 15.095], [4.042, 8.104, 19.571], [2.19, 5.328, 23.851], [3.938, 1.228, 23.425], [9.184, 2.522, 23.796], [3.938, 5.005, 22.036], [5.685, 7.771, 23.798], [9.188, 3.892, 22.324], [5.862, 1.114, 16.118], [7.438, 1.228, 23.423], [3.936, 10.254, 22.036], [7.63, 1.215, 19.247], [2.061, 4.181, 20.219], [5.687, 9.142, 22.325], [2.071, 3.137, 16.619], [7.433, 2.481, 21.839], [6.748, 8.742, 17.001], [1.706, 9.073, 15.328], [9.188, 5.33, 23.85], [9.128, 3.88, 20.056], [7.438, 5.007, 22.034], [1.232, 6.562, 18.628], [4.187, 8.038, 17.541], [10.451, 4.098, 12.183], [4.49, 9.75, 11.408], [9.128, 8.55, 18.115], [5.102, 7.619, 14.102], [6.684, 0.39, 14.349], [4.077, 10.221, 18.666], [3.076, 1.148, 13.791], [6.878, 3.46, 17.514], [5.498, 3.074, 16.176], [7.117, 0.326, 11.857], [3.736, 6.202, 17.09], [0.503, 6.533, 11.211], [8.159, 6.931, 15.945], [8.884, 8.882, 16.124], [9.046, 9.175, 20.29], [2.676, 9.607, 13.326], [3.122, 10.347, 16.143], [10.107, 5.414, 15.893], [8.999, 7.739, 13.127]]}, "structure_after_r2SCAN": {"cell_angstrom": [10.5, 10.5, 29.0], "elements": "Si O O Si Si O O O O Si O O O Si O Si O Si O O O O Si O Si Si Si Si O O Si O O O Si Si Si Si O O O O Si O O O Si O O O O O O O O Si O O O O O O O O O Si O Si O Si O Si O O O Hf O O Hf O Hf Hf Hf O O Hf Hf O Hf O O O Hf O Hf O O O O O Hf Hf O O Hf O Hf O O O O O O Hf Hf O O Hf O O O O O Hf O Hf O O O Hf O Hf O O O Hf Hf O O Hf O O O O O O O O Sc Sc O Sc O Sc O Sc O O Sc O O O La La", "tags": "01111010111010101101110001110011001101001000010100111111110111100010000121221121212121122221121111212221221111211112212212112222221221121211212111111111111111111111", "positions_angstrom": [[6.169, 8.598, 8.53], [9.366, 9.472, 11.715], [9.747, 3.118, 9.856], [8.75, 0.373, 11.383], [6.904, 7.415, 16.636], [3.147, 6.063, 6.771], [4.551, 3.636, 11.576], [7.966, 6.501, 6.028], [5.696, 7.872, 9.929], [7.859, 3.913, 13.548], [1.121, 1.783, 16.655], [3.481, 0.656, 8.191], [4.094, 5.384, 13.649], [1.668, 5.991, 7.461], [8.31, 9.897, 14.24], [1.436, 3.488, 6.162], [2.32, 5.5, 15.688], [5.496, 0.602, 11.576], [7.749, 8.847, 8.721], [2.461, 2.183, 12.096], [2.915, 2.813, 9.484], [2.231, 8.657, 10.704], [9.06, 3.06, 6.508], [9.16, 4.525, 7.152], [2.323, 1.757, 8.378], [9.469, 3.148, 11.45], [5.161, 4.714, 12.585], [1.174, 7.647, 10.033], [2.502, 4.258, 5.149], [5.231, 5.897, 5.371], [8.87, 7.902, 9.392], [5.659, 6.776, 15.776], [0.892, 1.212, 8.9], [1.892, 6.64, 8.941], [6.499, 7.193, 11.172], [1.09, 5.317, 11.894], [6.396, 6.218, 6.515], [3.306, 8.938, 11.912], [6.425, 4.864, 7.452], [9.197, 1.808, 7.541], [8.628, 5.239, 13.988], [5.918, 7.503, 7.37], [6.14, 3.351, 6.875], [2.119, 2.193, 6.826], [5.834, 2.175, 7.945], [2.34, 4.725, 11.122], [3.899, 4.96, 5.798], [6.648, 7.948, 12.599], [10.445, 3.09, 5.567], [4.702, 3.563, 6.126], [3.889, 7.542, 12.414], [5.292, 1.323, 10.158], [3.122, 7.604, 14.881], [9.574, 1.634, 12.066], [6.198, 4.078, 13.735], [3.045, 3.242, 11.061], [5.964, 5.726, 11.608], [8.885, 0.682, 9.795], [7.493, 2.953, 5.992], [1.432, 5.951, 13.361], [8.014, 3.672, 11.923], [10.383, 8.5, 9.545], [5.106, 1.288, 12.983], [9.209, 6.753, 8.359], [0.376, 6.528, 6.54], [5.028, 0.92, 8.609], [8.106, 7.16, 10.679], [9.854, 1.72, 9.023], [5.696, 10.062, 8.109], [9.309, 6.097, 6.91], [1.32, 4.409, 7.522], [2.77, 6.125, 14.249], [7.53, 10.782, 21.79], [0.556, 4.548, 17.582], [2.276, 3.047, 23.556], [5.78, 4.418, 22.08], [8.224, 2.538, 14.354], [9.584, 7.031, 19.701], [4.032, 7.002, 23.183], [4.177, 4.487, 17.156], [2.28, 4.417, 22.082], [2.266, 0.658, 17.99], [9.279, 9.668, 22.083], [5.764, 4.226, 19.928], [5.782, 5.856, 23.606], [7.503, 3.583, 19.189], [0.491, 8.623, 19.18], [7.528, 8.256, 21.599], [0.532, 7.003, 23.183], [0.527, 8.255, 21.598], [9.28, 8.298, 23.556], [2.322, 9.367, 19.834], [10.199, 1.801, 15.145], [5.781, 0.606, 23.606], [0.418, 5.416, 19.371], [0.479, 3.612, 15.053], [0.541, 0.6, 19.033], [0.935, 0.512, 14.373], [2.277, 8.296, 23.558], [4.031, 6.418, 18.947], [2.279, 9.667, 22.084], [7.531, 7.003, 23.182], [4.024, 8.255, 21.6], [5.969, 8.998, 19.85], [0.53, 1.754, 23.18], [0.53, 10.781, 21.792], [9.192, 0.515, 18.507], [7.087, 6.806, 18.12], [2.95, 2.638, 18.256], [1.321, 9.422, 17.149], [0.526, 3.005, 21.596], [3.5, 2.84, 15.099], [5.459, 9.644, 14.647], [5.088, 10.221, 16.67], [7.852, 8.066, 19.514], [9.28, 0.606, 23.606], [4.023, 3.005, 21.597], [3.929, 4.322, 19.196], [0.531, 5.532, 21.793], [2.28, 0.605, 23.607], [9.144, 0.736, 16.498], [5.777, 3.048, 23.552], [0.118, 8.185, 14.937], [4.123, 8.5, 19.362], [2.282, 5.855, 23.608], [4.03, 1.754, 23.181], [9.277, 3.048, 23.552], [4.03, 5.531, 21.793], [5.777, 8.298, 23.554], [9.28, 4.419, 22.08], [5.957, 1.438, 15.943], [7.53, 1.754, 23.179], [4.029, 10.781, 21.793], [7.769, 1.692, 19.036], [2.159, 4.646, 19.994], [5.779, 9.669, 22.082], [2.179, 3.494, 16.483], [7.525, 3.007, 21.596], [6.854, 9.066, 16.836], [1.808, 9.34, 15.169], [9.281, 5.856, 23.606], [9.211, 4.37, 19.831], [7.531, 5.534, 21.79], [1.315, 7.003, 18.447], [4.236, 8.4, 17.323], [10.515, 4.163, 12.12], [4.576, 9.798, 11.36], [9.224, 8.941, 17.929], [5.146, 7.877, 14.007], [6.801, 0.666, 14.212], [4.198, 10.605, 18.444], [3.118, 1.34, 13.792], [6.994, 3.849, 17.278], [5.578, 3.41, 16.001], [7.137, 0.423, 11.83], [3.824, 6.542, 16.932], [0.493, 6.632, 11.15], [8.256, 7.271, 15.728], [9.034, 9.216, 15.949], [9.1, 9.654, 20.058], [2.735, 9.754, 13.195], [3.235, 10.681, 15.89], [10.196, 5.7, 15.762], [9.01, 7.817, 13.098]]}, "run_times": ["melt and quench of 2 cells with the learned potential PET-MAD, 64 runs (164 atoms): 1,986 to 5,424 s each on 4 vCPUs (AMD EPYC, Intel Xeon).", "r²SCAN relaxation, 128 runs (164 atoms): 110 to 802 s each on 16 vCPUs (AMD EPYC, Intel Xeon).", "HSE06 single point, 4 runs (164 atoms): 373 to 626 s each on 16 vCPUs (AMD EPYC, Intel Xeon)."]}